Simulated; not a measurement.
{"formula": "Ga2SbAs", "space_group": "I-42d", "property": "point defect", "of": {"defect": "Mg on Ga's site"}, "method": {"name": "DD-RSH-CAM supercell at one k-point, with the atoms held where r²SCAN+rVV10 left them after a search in PBEsol, and corrected for its size", "program": "VASP 6.6.1, with our DFT code for the band gap and the permittivities, and pydefect 0.10.1 for the correction", "known_error": "Four deep acceptors' levels were 0.4 to 1.2 eV deeper than measured."}, "notes": ["Charges from +1 to −1 were calculated, in a supercell of 48 atoms whose images lie 11.0 Å apart. There, at one mean-value k-point, away from Γ, VASP relaxed six defect structures with PBEsol, and then, with r²SCAN+rVV10, the best at each charge that the defect held. A relaxation stops, often at its first step in the second functional, once it is predicted to gain under 4 meV more in the first or 8 meV in the second, and that gain is counted. One that runs out of steps may have up to 50 meV left. The size correction (after Kumagai and Oba) uses a static permittivity of 15.0 to 15.2 by axis.", "Only the nearest neighbours are listed, so longer bonds may be left out.", "A shallow level's depth isn't the hybrid's own, since the model takes its mass and permittivity from the study in r²SCAN.", "The remaining notes are on the crystal's structure and ground state.", "Without spin–orbit coupling, a narrow gap in r²SCAN+rVV10 of a compound of Sb, Te, Hg or Tl can be too wide as well as too narrow.", "With spin–orbit coupling a gap in r²SCAN+rVV10 is usually too narrow, so it needn't be nearer the real one than the gap without."], "caution": "Some of these results are doubtful; see the notes after them.", "values": {"host_band_gap_eV": 1.21, "stable_charges": [0, -1], "transition_levels": [{"charges": "0/-1", "above_valence_band_eV": 0.01, "below_conduction_band_eV": 1.19, "kind": "shallow acceptor"}]}, "structure": {"cell": {"a": 5.88, "c": 11.717}, "sites": [["Ga", "8d", 0.2749, 0.25, 0.125], ["Sb", "4a", 0, 0, 0], ["As", "4b", 0, 0, 0.5]], "relaxed_in": "r²SCAN+rVV10", "starting_structure": "a calculated one from the Alexandria database"}, "ground_state": {"method": "r²SCAN+rVV10", "program": "our DFT code", "energy_above_hull_meV_per_atom": 17, "magnetic_order": "none"}, "notes_on_the_results": {"notes": ["VASP then ran DD-RSH-CAM on two of the defect's structures and on the perfect cell, with the atoms held. Those are the states that were stable in r²SCAN or might become so, and the hybrid hasn't tested any other charge. The valence-band top is the perfect cell's highest level, moved by r²SCAN's step from its k-point to the true top, and the gap of 1.2 eV is DD-RSH-CAM's by our DFT code. These values leave out spin–orbit coupling, which narrows the ground state's gap by 0.15 eV. DD-RSH-CAM's share of exact exchange falls from 100% at short range to 7% at long range, which is the inverse of the crystal's electronic permittivity, and is half way between at 0.4 Å.", "As the Fermi level rises through the gap, the defect's charge goes from 0 to −1. (0/−1) is shallow: no deeper state of its hole was found, and a hydrogen-like model with a calculated band mass of 0.25 free-electron masses binds it by roughly 0.015 eV. No positive state was found to be stable in the gap.", "Counting from the valence-band top, the study from r²SCAN+rVV10's energies, in HSE06's gap of 1.1 eV, has (0/−1) shallow, about 0.015 eV from the valence-band top by a hydrogen-like model.", "At a charge of −1, it has 2 As at 2.53 Å and 2 Sb at 2.72 Å, where Ga had 2 As at 2.46 Å and 2 Sb at 2.63 Å.", "In DD-RSH-CAM some of the charge is in a band at a charge of 0, so that state is left out.", "These further numbers aren't settled. A state at a charge of 0 isn't counted, since some of the charge is in a band. If it is counted, then by DD-RSH-CAM's own states, at 0 and −1, (0/−1) lies 0.11 eV above the valence-band top. The energy of so spread a hole depends on the cell. At its one k-point, the perfect crystal's highest filled level lies 0.23 eV below the valence-band top, and the hole gains up to 0.13 eV by exchange with itself."]}, "run_times": {"this_property": ["Our DFT code, r²SCAN DFPT permittivity and Born charges with their ground state (8 atoms, 200 k-points, further k-points of its own for the field's response): 61 s on 16 vCPUs (AMD EPYC).", "Our DFT code, RPA@r²SCAN dielectric matrix at one q-point with its ground state (8 atoms, 4 k-points, 845 empty bands, 150 eV screening cutoff): 19 s on 16 vCPUs (AMD EPYC).", "Our DFT code, DD-RSH-CAM single point (8 atoms, 75 k-points): 25 s on 16 vCPUs (AMD EPYC).", "Our DFT code, DD-RSH-CAM's screened stand-in single point with band energies (8 atoms, 75 k-points, bands at 3 k-points): 49 s on 16 vCPUs (AMD EPYC).", "Our DFT code, r²SCAN single point, 2 runs (8 atoms): 12 s (200 k-points) and 13 s (75 k-points) on 4 vCPUs.", "Our DFT code, r²SCAN single point with band energies, 3 runs (8 atoms): from 8 s (5×5×5 k-mesh, bands at 4 k-points) to 15 s (147 k-points, bands at 3 k-points) on 4 vCPUs (Intel Xeon), summing to 37 s.", "Our DFT code, HSE06 single point with band energies (8 atoms, 75 k-points, bands at 2 k-points): 61 s on 16 vCPUs (AMD EPYC).", "Our DFT code, r²SCAN DFPT Γ-point phonons, permittivity and Born charges with their ground state (8 atoms, 200 k-points, further k-points of its own for the field's response): 78 s on 16 vCPUs (AMD EPYC).", "pydefect, finite-size charge corrections, 6 runs: 2 to 3 s each on 4 vCPUs, summing to 13 s.", "Its runs, timed or not, include those on the perfect crystal, and the semilocal search for the defect's structures."]}}